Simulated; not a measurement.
{"formula": "Hg2Mo2TeO9", "space_group": "P2_1/c", "property": "electric field gradients and quadrupole couplings", "method": {"name": "r²SCAN", "program": "dft", "known_error": "These runs use's own PAW data, which differ from the ground state's."}, "notes": ["The gradients are for atoms at rest. Vzz is the tensor's principal value of largest size. A coupling is the size of eQVzz/h, for the isotope's tabulated quadrupole moment Q (Stone, IAEA, INDC(NDS)-0833, 2021). A site's number counts its element's sites in the structure's order.", "Spin–orbit coupling is left out, which can move the gradients at and beside Hg and Te. In our tests it moved some heavy elements' by next to nothing, and Bi's in Bi₂Se₃ by over half.", "The remaining notes are on the crystal's structure and ground state.", "The gap in r²SCAN is typically 20 to 30% too narrow, by our tests."], "caution": "Some of these results are doubtful; see the notes after them.", "structure": {"cell": {"a": 9.625, "b": 7.745, "c": 11.361, "beta": 93.01}, "sites": [["Hg", "4e", 0.0457, 0.1502, 0.0749], ["Hg", "4e", 0.155, 0.5281, 0.3118], ["Mo", "4e", 0.2518, 0.0509, 0.3756], ["Mo", "4e", 0.3361, 0.7378, 0.5948], ["Te", "4e", 0.4264, 0.2124, 0.6959], ["O", "4e", 0.1079, 0.5738, 0.848], ["O", "4e", 0.1608, 0.7345, 0.1125], ["O", "4e", 0.1965, 0.2006, 0.4802], ["O", "4e", 0.2338, 0.1843, 0.234], ["O", "4e", 0.3458, 0.5051, 0.2217], ["O", "4e", 0.3435, 0.563, 0.5039], ["O", "4e", 0.3672, 0.5848, 0.979], ["O", "4e", 0.3771, 0.6236, 0.7489], ["O", "4e", 0.4507, 0.2077, 0.3558]], "relaxed_in": "r²SCAN", "starting_structure": "a calculated one from the Materials Cloud three-dimensional crystals database, as copied in the data set Massive Atomic Diversity"}, "values": {"sites": {"Hg1": {"Vzz_1e21_V_per_m2": -39.4, "asymmetry": 0.41, "Vzz_axis": "towards a neighbouring O", "isotope": "201Hg", "quadrupole_coupling_size_MHz": 369, "highest_NQR_line_MHz": 190}, "Hg2": {"Vzz_1e21_V_per_m2": -52.7, "asymmetry": 0.2, "Vzz_axis": "towards a neighbouring O", "isotope": "201Hg", "quadrupole_coupling_size_MHz": 493, "highest_NQR_line_MHz": 248}, "Mo1": {"Vzz_1e21_V_per_m2": -10.5, "asymmetry": 0.8, "isotope": "95Mo", "quadrupole_coupling_size_MHz": 5.58, "highest_NQR_line_MHz": 1.53}, "Mo2": {"Vzz_1e21_V_per_m2": 7.96, "asymmetry": 0.61, "isotope": "95Mo", "quadrupole_coupling_size_MHz": 4.24, "highest_NQR_line_MHz": 1.2}, "Te": {"Vzz_1e21_V_per_m2": -50.0, "asymmetry": 0.33}, "O1": {"Vzz_1e21_V_per_m2": -2.45, "asymmetry": 0.96, "isotope": "17O", "quadrupole_coupling_size_MHz": 1.52, "highest_NQR_line_MHz": 0.404}, "O2": {"Vzz_1e21_V_per_m2": 4.87, "asymmetry": 0.53, "isotope": "17O", "quadrupole_coupling_size_MHz": 3.01, "highest_NQR_line_MHz": 0.861}, "O3": {"Vzz_1e21_V_per_m2": 4.51, "asymmetry": 0.76, "isotope": "17O", "quadrupole_coupling_size_MHz": 2.79, "highest_NQR_line_MHz": 0.769}, "O4": {"Vzz_1e21_V_per_m2": -4.76, "asymmetry": 0.63, "isotope": "17O", "quadrupole_coupling_size_MHz": 2.95, "highest_NQR_line_MHz": 0.829}, "O5": {"Vzz_1e21_V_per_m2": 11.7, "asymmetry": 0.64, "isotope": "17O", "quadrupole_coupling_size_MHz": 7.22, "highest_NQR_line_MHz": 2.03}, "O6": {"Vzz_1e21_V_per_m2": 3.64, "asymmetry": 0.06, "isotope": "17O", "quadrupole_coupling_size_MHz": 2.25, "highest_NQR_line_MHz": 0.675}, "O7": {"Vzz_1e21_V_per_m2": 6.44, "asymmetry": 0.02, "isotope": "17O", "quadrupole_coupling_size_MHz": 3.99, "highest_NQR_line_MHz": 1.2}, "O8": {"Vzz_1e21_V_per_m2": -6.71, "asymmetry": 0.34, "isotope": "17O", "quadrupole_coupling_size_MHz": 4.16, "highest_NQR_line_MHz": 1.22}, "O9": {"Vzz_1e21_V_per_m2": 8.35, "asymmetry": 0.84, "isotope": "17O", "quadrupole_coupling_size_MHz": 5.17, "highest_NQR_line_MHz": 1.4}}}, "ground_state": {"method": "r²SCAN", "program": "dft", "energy_above_hull_meV_per_atom": 3, "magnetic_order": "none"}, "notes_on_the_results": {"notes": ["We haven't compared a gradient at Hg1 and Hg2 with measurement, so the known error doesn't cover it.", "Where the asymmetry is near 1, Vzz's sign and axis say little."]}, "run_times": {"this_property": ["r²SCAN single point with electric field gradients (56 atoms, 48 k-points): 2.7 min on 4 vCPUs (Intel Xeon)."]}}